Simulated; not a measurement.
{"formula": "Ca2PdO4", "space_group": "Pbam", "property": "point defect", "of": {"defect": "Cl on O's site", "site": ["O", "4g", 0.213, 0.0488, 0]}, "method": {"name": "r²SCAN supercell at one k-point, searched from several starting structures in PBEsol, relaxed in VASP, given its energies by single points in our DFT code, corrected for its size, and set against HSE06's band edges", "program": "VASP 6.6.1 for the supercells' structures, with our DFT code for their energies, our DFT code for the band edges and the permittivity, our DFT code for the search for higher spins, and pydefect 0.10.1 for the correction", "known_error": "Twenty donors' levels were 0.15 eV from measured ones on average, but the seven deeper than 0.1 eV were 0.4 off and the worst 1.4; formation energies were 0.5 eV off for Schottky and Frenkel pairs, nearly all in halides, and a like calculation of neutral oxygen vacancies was 0.8 eV off. All those tests but the oxygen vacancies' had VASP's energies for the supercells, and not our DFT code's. For those energies the cells weren't relaxed again in our DFT code, which would usually change the energies only slightly. A capture's relaxation and emission peak are more sensitive to that."}, "notes": ["Charges from +1 to −1 were calculated, in a supercell of 84 atoms whose images lie 11.0 Å apart. There, at one mean-value k-point, away from Γ, VASP relaxed eleven defect structures with PBEsol, and then, with r²SCAN, the best at each charge that the defect held. A relaxation stops, often at its first step in the second functional, once it is predicted to gain under 4 meV more in the first or 8 meV in the second, and that gain is counted. One that runs out of steps may have up to 50 meV left. The size correction (after Kumagai and Oba) uses a static permittivity of 11.3 to 13.7 by axis. Of two sites it is on the one that is lowest at a charge of +1, by 0.76 eV in PBEsol. Its other charges were started only there, and on another site its levels may differ."], "caution": "Some of these results are doubtful; see the notes after them.", "structure": {"cell": {"a": 5.756, "b": 9.422, "c": 3.204}, "sites": [["Ca", "4g", 0.0825, 0.3151, 0], ["Pd", "2b", 0, 0, 0.5], ["O", "4g", 0.213, 0.0488, 0], ["O", "4h", 0.1334, 0.8029, 0.5]], "relaxed_in": "r²SCAN", "starting_structure": "a calculated one from the Open Quantum Materials Database"}, "values": {"host_band_gap_eV": 2.44, "stable_charges": [1, 0], "further_charges_may_be_stable": true, "transition_levels": [{"charges": "+1/0", "above_valence_band_eV": 1.49, "below_conduction_band_eV": 0.94}], "formation_energy_with_fermi_level_at_valence_band_top_eV": {"+1": 0.52, "0": 2.02}, "formation_energy_with_fermi_level_in_mid_gap_eV": 1.74, "growth_for_these_energies": {"chemical_potentials_from_elements_at_0_K_eV": {"Cl": -1.2, "O": -0.58}, "in_equilibrium_with": ["Cl₂ gas at 1000 K and 1 bar", "solid Ca₄PdO₆ from the Materials Project", "solid CaPd₃O₄ from the Materials Project"]}, "unpaired_electrons": {"+1": 0, "0": 1}, "capture_of_a_carrier": {"charge_before": 0, "captures": "hole", "zero_phonon_line_eV": 1.49, "relaxation_energy_eV": null, "mean_phonon_energy_meV": null, "huang_rhys_factor": null, "classical_barrier_to_nonradiative_capture_eV": null, "emission_peak_if_radiative_eV": null, "emission_width_at_300_K_eV": null}}, "ground_state": {"method": "r²SCAN", "program": "our DFT code", "energy_above_hull_meV_per_atom": 0, "magnetic_order": "none"}, "notes_on_the_results": {"notes": ["Aligned by the mean electrostatic potential, HSE06's valence-band top lies 0.99 eV below r²SCAN's, and its conduction-band bottom 0.42 eV above r²SCAN's, whose gap is 1.03 eV with the supercell's settings. Unless it is said below, a deep level stays put while those edges move, so its depth changes by that edge's shift.", "The formation energies and levels are from single points in our DFT code with r²SCAN, at the same k-point, on the structures that VASP relaxed: the perfect cell's and the defect's at charges of +1, 0 and −1. The elements' energies are our DFT code's too, as the chemical potentials are. The structures, the spins, the orbitals that decide which states count and the relaxation that follows a capture are VASP's. So are r²SCAN's own gap and band edges above.", "At a charge of +1, it has 2 Pd at 2.33 Å, 3 Ca at 2.62 to 2.80 Å and 1 O at 2.83 Å, where O had 2 Pd at 2.07 Å, 3 Ca at 2.48 to 2.62 Å and 1 O at 2.62 Å. At a charge of 0, with one unpaired electron and 57% of the atoms' spin on one Pd, it has 2 Pd at 2.30 to 2.47 Å and 3 Ca at 2.60 to 2.81 Å, where O had 2 Pd at 2.07 Å and 3 Ca at 2.48 to 2.62 Å, and lies 0.3 Å off the site. At a charge of −1, with two unpaired electrons and 61% of the atoms' spin on two Pd, it has 2 Pd at 2.46 Å, 3 Ca at 2.49 to 2.83 Å and 2 O at 2.94 Å, where O had 2 Pd at 2.07 Å, 3 Ca at 2.48 to 2.62 Å and 2 O at 3.01 Å, and lies 0.4 Å off the site.", "By these energies the crystal can't form from O₂ at 1000 K and 1 bar (−1.10 eV for O), so the growth that needs the least of that gas is taken, whether or not it is the best.", "Where a closed shell's last filled and first empty orbitals lay close in energy and were at least partly localised, our DFT code relaxed it in r²SCAN both without spin and as a triplet. For the charge of −1, where they lay 0.03 eV apart, the triplet was then relaxed in VASP too, and there it lies 0.45 eV lower than the closed shell, and so takes its place. No state with opposed spins and no net moment was sought.", "At a charge of 0 the defect can capture a hole from the valence-band top, which frees 1.49 eV. The energy that the atoms then give to phonons is uncertain, since before they move the captured carrier may lie partly in a band, so it isn't given, and nor is what follows from it. Any error in HSE06's gap passes into these energies.", "At a charge of −1, but for the move of the conduction-band bottom to HSE06's, electrons are bound hardly more deeply than in the perfect crystal, if at all, and may lie on the host. So that charge isn't counted. Whether a charge more negative than 0 is stable isn't known, since that turns on an energy that this method can't give.", "These numbers aren't settled, and are only for information. With the Fermi level at the valence-band top, the formation energy came out at 3.98 eV at a charge of −1. Counted from the valence-band top, the runs put the level (0/−1) at 1.96 eV.", "Each charge's spin was chosen at a k-point that splits degenerate levels, and in PBEsol unless another came close there or a triplet was run as above, so a higher one may be the true one. Only the nearest neighbours are listed, so longer bonds may be left out. In such a compound of Pd, HSE06's gap may be too wide as well as too narrow, and the levels' depths err with it. The edges' error also passes into the formation energies of charged states, and of those with a shallow or localised carrier.", "The remaining notes are on the crystal's structure and ground state.", "In our tests on compounds of Rh, Ir, Pd, Pt or Au with oxygen or a halogen, so narrow a gap in r²SCAN was typically 45 to 65% narrower than HSE06's, which may itself be too wide."]}, "run_times": {"this_property": ["Our DFT code, r²SCAN single point (14 atoms, 60 k-points): 8 s on 4 vCPUs (AMD EPYC).", "Our DFT code, HSE06 single point with band energies (14 atoms, 135 k-points, bands at 3 k-points): 88 s on 16 vCPUs (AMD EPYC).", "Our DFT code, r²SCAN single point with band energies (14 atoms, 135 k-points, bands at 4 k-points): 10 s on 4 vCPUs (AMD EPYC).", "Our DFT code, r²SCAN DFPT Γ-point phonons, permittivity and Born charges with their ground state (14 atoms, 120 k-points, further k-points of its own for the field's response): 54 s on 16 vCPUs (AMD EPYC).", "pydefect, finite-size charge corrections, 15 runs: 2 to 4 s each on 4 vCPUs, summing to 32 s.", "Our DFT code, r²SCAN relaxation of a supercell's atoms, to compare its spins, 2 runs (84 atoms, 1 k-point): 72 s (2 steps) and 16 min (spin-polarised, 5 steps) on 4 vCPUs (Intel Xeon).", "Our DFT code, r²SCAN single point, 4 runs (84 atoms, 1 k-point): from 29 s to 2.5 min (spin-polarised) on 4 vCPUs (Intel Xeon), summing to 6.8 min.", "Its runs, timed or not, include those on the perfect crystal, and any on an element, but not those behind its hull of competing phases."]}}